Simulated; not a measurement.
{"formula": "Ba3Bi2Sb4", "space_group": "C2/m", "property": "band gap", "method": {"name": "HSE06, without phonons or spin–orbit coupling, but for the values that name the coupling", "program": "dft", "known_error": "In our tests HSE06 closed several narrow gaps, of up to 0.3 eV, and an optical one of 0.75 eV. A zero can also be false where the real crystal has a lower symmetry."}, "structure": {"cell": {"a": 13.274, "b": 5.131, "c": 10.178, "beta": 105.18}, "sites": [["Ba", "2a", 0, 0, 0], ["Ba", "4i", 0.3371, 0, 0.3311], ["Bi", "4i", 0.3707, 0, 0.7109], ["Sb", "4i", 0.0372, 0, 0.3764], ["Sb", "4i", 0.2929, 0, 0.9673]], "relaxed_in": "r²SCAN+rVV10", "starting_structure": "a calculated one from the Alexandria database"}, "values": {"band_gap_eV": 0.0, "band_gap_with_spin_orbit_eV": 0.0}, "ground_state": {"method": "r²SCAN+rVV10", "program": "dft", "energy_above_hull_meV_per_atom": 93, "band_gap_eV": 0.0, "band_gap_with_spin_orbit_eV": 0.0, "magnetic_order": "none"}, "notes_on_the_results": {"notes": ["When HSE06 is made self-consistent with spin–orbit coupling, there is still no gap."]}, "run_times": {"this_property": ["HSE06 single point with band energies (9 atoms, 48 k-points, bands at 4 k-points): 26 s on 16 vCPUs (AMD EPYC).", "r²SCAN+SOC single point with band energies (9 atoms, 108 k-points, with a search for the band edges over many further k-points): 34 s on 16 vCPUs (AMD EPYC).", "HSE06+SOC single point with band energies (9 atoms, 48 k-points, bands at 2 k-points): 4.1 min on 32 vCPUs (Intel Xeon).", "r²SCAN single point (9 atoms, 30 k-points): 11 s on 4 vCPUs (Intel Xeon).", "r²SCAN single point (9 atoms, 288 k-points): 20 s on 16 vCPUs (Intel Xeon).", "r²SCAN single point with band energies (9 atoms, 162 k-points, bands at 236 k-points): 20 s on 16 vCPUs (AMD EPYC).", "Together these used 2.7 vCPU-hours."]}}